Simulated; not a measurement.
{"formula": "K3Ag3As2", "space_group": "R-3m", "property": "point defect", "of": {"defect": "Se on As's site"}, "method": {"name": "DD-RSH-CAM supercell at one k-point, with the atoms held where r²SCAN+rVV10 left them after a search in PBEsol, and corrected for its size", "program": "VASP 6.6.1, with our DFT code for the band gap and the permittivities, our DFT code for the step to the valence-band top, and pydefect 0.10.1 for the correction", "known_error": "Seventeen donors' levels were 0.19 eV from measured ones on average, but the six deeper than 0.1 eV were 0.4 off and the worst 1.7. Any check of this hybrid's levels against measurement, here or in the notes, used r²SCAN's step from the supercell's highest filled level to the valence-band top. None was repeated with the hybrid's own step, which is used here. That step is calculated in our DFT code, and is taken to be the same in VASP."}, "notes": ["Charges from +1 to −1 were calculated, in a supercell of 48 atoms whose images lie 11.5 Å apart. There, at one mean-value k-point, away from Γ, VASP relaxed eleven defect structures with PBEsol, and then, with r²SCAN+rVV10, the best at each charge that the defect held. A relaxation stops, often at its first step in the second functional, once it is predicted to gain under 4 meV more in the first or 8 meV in the second, and that gain is counted. One that runs out of steps may have up to 50 meV left. The size correction (after Kumagai and Oba) uses a static permittivity of 11.6 to 11.9 by axis.", "Only the nearest neighbours are listed, so longer bonds may be left out.", "The remaining notes are on the crystal's structure and ground state.", "The gap in r²SCAN+rVV10 is typically 20 to 30% too narrow, by our tests."], "caution": "Some of these results are doubtful; see the notes after them.", "values": {"host_band_gap_eV": 2.05, "stable_charges": [1, 0], "further_charges_may_be_stable": true, "transition_levels": [{"charges": "+1/0", "above_valence_band_eV": null, "below_conduction_band_eV": null}]}, "structure": {"cell": {"a": 5.909, "c": 21.313}, "sites": [["K", "3a", 0, 0, 0], ["K", "6c", 0, 0, 0.4089], ["Ag", "9d", 0.5, 0, 0.5], ["As", "6c", 0, 0, 0.2557]], "relaxed_in": "r²SCAN+rVV10", "starting_structure": "a measured one from the Crystallography Open Database"}, "ground_state": {"method": "r²SCAN+rVV10", "program": "our DFT code", "energy_above_hull_meV_per_atom": 0, "magnetic_order": "none"}, "notes_on_the_results": {"notes": ["VASP then ran DD-RSH-CAM on three of the defect's structures and on the perfect cell, with the atoms held. Those are the states that were stable in r²SCAN or might become so, and the hybrid hasn't tested any other charge. The valence-band top is the perfect cell's highest level, moved by DD-RSH-CAM's own step from its k-point to the true top, and the gap of 2.0 eV is DD-RSH-CAM's by our DFT code. The step from the perfect cell's highest filled level to the valence-band top is 0.15 eV, by two DD-RSH-CAM runs in our DFT code on r²SCAN+rVV10's structures: the perfect supercell at its one k-point, and the crystal's own cell on a k-mesh. Having only one k-point shifts that level, usually downwards through the exact exchange, and counting the step from it cancels that error. DD-RSH-CAM's share of exact exchange falls from 100% at short range to 13% at long range, which is the inverse of the crystal's electronic permittivity, and is half way between at 0.4 Å.", "As the Fermi level rises through the gap, the defect's charge goes from +1 to 0. (+1/0) isn't settled: at a charge of 0, the search for a trapped electron found only one that has at most a quarter of its orbital on any one atom, and whose depth this method can't give. It isn't known whether the defect can turn negative.", "Counting from the valence-band top, the study from r²SCAN+rVV10's energies, in HSE06's gap of 1.6 eV, has (+1/0) not settled.", "At a charge of +1, it has 3 Ag at 2.59 Å and 4 K at 3.28 to 3.43 Å, where As had 3 Ag at 2.55 Å and 4 K at 3.27 to 3.41 Å.", "These further numbers aren't settled. By DD-RSH-CAM's own states, at +1, 0 and −1, (+1/0) lies 0.09 eV inside the conduction band."]}, "run_times": {"this_property": ["Our DFT code, r²SCAN DFPT permittivity and Born charges with their ground state (8 atoms, 128 k-points, further k-points of its own for the field's response): 22 s on 16 vCPUs (AMD EPYC).", "Our DFT code, RPA@r²SCAN dielectric matrix at one q-point with its ground state (8 atoms, 4 k-points, 896 empty bands, 150 eV screening cutoff): 22 s on 16 vCPUs (Intel Xeon).", "Our DFT code, DD-RSH-CAM single point (8 atoms, 108 k-points): 79 s on 16 vCPUs (Intel Xeon).", "Our DFT code, DD-RSH-CAM's screened stand-in single point with band energies (8 atoms, 108 k-points, bands at 2 k-points): 73 s on 16 vCPUs (AMD EPYC).", "Our DFT code, r²SCAN single point, 2 runs (8 atoms): 6 s (50 k-points) and 6 s (196 k-points) on 4 vCPUs (AMD EPYC).", "Our DFT code, r²SCAN single point with band energies, 2 runs (8 atoms, 50 k-points): 4 s (bands at 12 k-points) and 7 s (bands at 48 k-points) on 4 vCPUs (AMD EPYC).", "Our DFT code, HSE06 single point with band energies (8 atoms, 108 k-points, bands at 2 k-points): 78 s on 16 vCPUs (AMD EPYC).", "Our DFT code, r²SCAN single point with band energies (8 atoms, 108 k-points, bands at 4 k-points): 8 s on 4 vCPUs (AMD EPYC).", "Our DFT code, r²SCAN DFPT Γ-point phonons, permittivity and Born charges with their ground state (8 atoms, 128 k-points, further k-points of its own for the field's response): 62 s on 16 vCPUs (AMD EPYC).", "pydefect, finite-size charge corrections, 15 runs: 2 to 3 s each on 4 vCPUs, summing to 34 s.", "Our DFT code, DD-RSH-CAM single point of the perfect supercell for the step to the valence-band top (48 atoms, 1 k-point): 32 s on 16 vCPUs (Intel Xeon).", "Our DFT code, DD-RSH-CAM single point with band edges for the step to the valence-band top (8 atoms, 100 k-points): 27 s on 16 vCPUs (Intel Xeon).", "Its runs, timed or not, include those on the perfect crystal, and the semilocal search for the defect's structures."]}}